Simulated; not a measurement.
{"formula": "ZnAl2O4", "space_group": "Fd-3m", "property": "quasiparticle band gap", "method": {"name": "G₀W₀ from r²SCAN with the DFT code's correction for the incomplete basis and the self-energy's off-diagonal terms, without phonons or spin–orbit coupling, but for the values that name the coupling", "program": "The DFT code, with the basis correction and the off-diagonal terms from", "known_error": "In our tests on 8 compounds of Zn, G₀W₀ from r²SCAN with the basis correction and the self-energy's diagonal alone missed 4 measured band gaps by 0.3 eV on average (by 11% in the median) and by 0.6 at worst, and was too wide in 3 and too narrow in 1. It lay from 0.13 eV below to 1.20 eV above the 4 measured optical gaps, which excitons can lower, and differed from them by 18% in the median. Spin–orbit coupling was included in those tests. This record also has the off-diagonal terms, which usually narrow the gaps of Zn's oxides. With them and with spin–orbit coupling, in 3 compounds of Zn, G₀W₀ from r²SCAN missed 3 measured band gaps by 0.2 eV on average (by 9% in the median) and by 0.3 at worst, and was too wide in 2 and too narrow in 1."}, "notes": ["For the gap with spin–orbit coupling, each band edge is moved as the coupling moves it in r²SCAN.", "Excitons absorb light below this gap: by some tens of meV in a covalent semiconductor, by up to several tenths of an eV in an oxide, and by 1 to 4 eV where molecular ions or separate groups, such as NO₂⁻ or VO₄³⁻, hold them."], "caution": "Some of these results are doubtful; see the notes after them.", "values": {"band_gap_eV": 7.32, "gap_type": "direct, or nearly so", "valence_top_at": "Γ", "conduction_bottom_at": "Γ", "least_direct_gap_eV": 7.32, "numerical_error_eV": 0.25, "quasiparticle_weight_at_valence_top": 0.81, "quasiparticle_weight_at_conduction_bottom": 0.86, "gap_between_the_same_states_in_r²SCAN_eV": 4.77, "gap_between_the_same_states_with_bare_exchange_eV": 15.2, "band_gap_with_spin_orbit_eV": 7.32, "least_direct_gap_with_spin_orbit_eV": 7.32}, "structure": {"origin_choice": 2, "cell": {"a": 8.079}, "sites": [["Zn", "8a", 0.125, 0.125, 0.125], ["Al", "16d", 0.5, 0.5, 0.5], ["O", "32e", 0.2641, 0.2641, 0.2641]], "relaxed_in": "r²SCAN", "starting_structure": "a measured one from the Crystallography Open Database"}, "ground_state": {"method": "r²SCAN", "program": "dft", "energy_above_hull_meV_per_atom": 0, "band_gap_eV": 4.77, "magnetic_order": "none"}, "notes_on_the_results": {"notes": ["Other k-points, in another valley or along a flat band, lie so near an edge in energy that whether the gap is direct is too close to tell.", "On 64 k-points, with the screening and the empty bands cut off at 100 eV, G₀W₀'s gap is an unconverged 6.89 eV between the two states that form the edges with the basis correction, but before the bands mix. Extrapolating the mesh, from 16 and 64 points, changes that by −0.01 eV. The DFT code's own correction for the incomplete basis, taken from two further runs on that finer mesh, one without it and one with it and with the program's own choice of bands and screening cutoff, changes it by +0.54 eV. The self-energy's off-diagonal terms, which let the bands mix, are from one more run on that mesh, and change the gap by −0.10 eV. The numerical error is about ±0.25 eV, mostly from the basis. The basis's share of that error isn't measured for this crystal, but is taken as 40% of the correction, and at least 0.25 eV. That of the mixing isn't estimated, and is left out.", "Where r²SCAN mixes Zn's filled 3d levels into the valence top, the off-diagonal terms can undo part of that and raise the top, though no second code has checked by how much.", "The weights Z, the gaps between the same states and any remark on the bands' order are for the states before they mix.", "The compact d levels of Zn converge very slowly with the basis in GW, so where they form a band edge, the gap rests on the DFT code's correction for that basis, and may be off by a few tenths of an eV. Its accuracy isn't established for Zn, where the error may be larger.", "Spin–orbit coupling changes r²SCAN's gap by under 0.02 eV.", "The quasiparticle equation is linearised, but for the off-diagonal terms' effect, which is the difference between its roots with and without them. The weights Z are from the runs without the basis correction.", "The DFT code gives the quasiparticle levels and their correction for the basis, and our own scripts extrapolate them in k-points and interpolate them onto a denser mesh of k-points."]}, "run_times": {"this_property": ["G₀W₀@r²SCAN quasiparticle energies with their ground state, 2 runs (14 atoms, 341 bands, 100 eV screening cutoff): 19 s (16 k-points) and 90 s (4×4×4 k-mesh) on 4 vCPUs.", "r²SCAN single point with band energies (14 atoms, 4×4×4 k-mesh, bands at 3 k-points): 6 s on 4 vCPUs (AMD EPYC).", "G₀W₀@r²SCAN quasiparticle energies without the basis correction, with their ground state (14 atoms, 4×4×4 k-mesh, 341 bands, 100 eV screening cutoff): 41 s on 4 vCPUs (AMD EPYC).", "G₀W₀@r²SCAN quasiparticle energies with the basis correction, with their ground state (14 atoms, 4×4×4 k-mesh, 229 bands, 100 eV screening cutoff): 31 s on 4 vCPUs (AMD EPYC).", "G₀W₀@r²SCAN quasiparticle energies with the basis correction and off-diagonal terms, with their ground state (14 atoms, 4×4×4 k-mesh, 229 bands, 100 eV screening cutoff): 36 s on 4 vCPUs (Intel Xeon).", "r²SCAN+SOC single point with band energies (14 atoms, 4×4×4 k-mesh, with a search for the band edges): 20 s on 16 vCPUs (Intel Xeon).", "Together these used 20 vCPU-minutes."]}}